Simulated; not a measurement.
{"formula": "C8H12MnN10O2", "space_group": "Cc", "property": "altermagnetism and spin splitting", "method": {"name": "r²SCAN+rVV10", "program": "dft", "known_error": "Its classing of a given order agreed with a second analysis for all 137 antiferromagnets in our tests, and r²SCAN overstated the largest splitting by 40% in the one metal that we set against photoemission (Yang et al., arXiv:2405.12575)."}, "notes": ["These values belong to the calculated collinear order, which may well not be the real one, and another order would have others.", "The remaining notes are on the crystal's structure and ground state.", "Without a U, the gap in r²SCAN+rVV10 of a compound with moments on an open d shell can be several times too narrow.", "r²SCAN+rVV10 can choose the wrong magnetic order, or give one to a crystal that really has none."], "caution": "The crystal's structure or ground state is in some doubt; see the notes after the results.", "structure": {"cell": {"a": 9.279, "b": 18.164, "c": 8.326, "beta": 114.25}, "sites": [["Mn", "4a", 0.0005, 0.1328, -0.0015], ["C", "4a", 0.0081, 0.0165, 0.6979], ["C", "4a", 0.0159, 0.442, 0.8331], ["C", "4a", 0.1566, 0.445, 0.7819], ["C", "4a", 0.2856, 0.4909, 0.913], ["C", "4a", 0.2929, 0.2326, 0.2844], ["C", "4a", 0.3386, 0.1778, 0.7339], ["C", "4a", 0.3508, 0.2274, 0.5959], ["C", "4a", 0.4854, 0.1809, 0.907], ["O", "4a", 0.2927, 0.4416, 0.3954], ["O", "4a", 0.3971, 0.2919, 0.6287], ["N", "4a", 0.0619, 0.0521, 0.2105], ["N", "4a", 0.0894, 0.0549, 0.8453], ["N", "4a", 0.1823, 0.0551, 0.3712], ["N", "4a", 0.1993, 0.0074, 0.951], ["N", "4a", 0.2079, 0.2069, 0.1216], ["N", "4a", 0.2255, 0.2573, 0.0126], ["N", "4a", 0.304, 0.1967, 0.4339], ["N", "4a", 0.3169, 0.3093, 0.1052], ["N", "4a", 0.3625, 0.2959, 0.2783], ["N", "4a", 0.3881, 0.4532, 0.0541], ["H", "4a", 0.0112, 0.2624, 0.4527], ["H", "4a", 0.0882, 0.3426, 0.3934], ["H", "4a", 0.0489, 0.4152, 0.9609], ["H", "4a", 0.1212, 0.4707, 0.6529], ["H", "4a", 0.2001, 0.3895, 0.7762], ["H", "4a", 0.2368, 0.1974, 0.7566], ["H", "4a", 0.2639, 0.1424, 0.4184], ["H", "4a", 0.3127, 0.1215, 0.6842], ["H", "4a", 0.3659, 0.3974, 0.0622], ["H", "4a", 0.4186, 0.0884, 0.2344], ["H", "4a", 0.4644, 0.1495, 1.0069], ["H", "4a", 0.4721, 0.0028, 0.3394]], "relaxed_in": "r²SCAN+rVV10", "starting_structure": "a measured one from the Crystallography Open Database"}, "values": {"is_altermagnet": true, "largest_spin_moment_within_a_sphere_μB": 4.2, "wave_type": "d", "mean_splitting_in_the_top_1_eV_of_filled_states_eV": 0.005, "mean_splitting_in_the_bottom_1_eV_of_empty_states_eV": 0.011, "largest_splitting_in_those_filled_states_eV": 0.017, "is_clearly_below_other_sorts_of_order": false, "best_other_order_less_best_altermagnet_meV_per_magnetic_atom": 0.5}, "ground_state": {"method": "r²SCAN+rVV10", "program": "dft", "energy_above_hull_meV_per_atom": 203, "magnetic_order": "antiferromagnetic"}, "notes_on_the_results": {"notes": ["In the calculated order, spins are opposed in all of the Mn–Mn pairs at 6.37 Å and in all at 6.41 Å. The real crystal's pattern can be another.", "It is an altermagnet, of d-wave type. No translation or inversion takes one spin's atoms to the other's, but a glide reflection does. So the two spins' bands are split, with a sign that changes across two surfaces through Γ. Of the orders that were searched, the best that isn't an altermagnet lies within 0.5 meV per Mn of it, which is too close to rank. That compares the best order of each sort on the structure and k-points of the search's rougher runs, and so leaves out what each gains by relaxing. An order that alternates from cell to cell is no altermagnet. For each of the 5 distinct ways to double the cell, the one that is most like this order was also run, with no atom moved from this order's own relaxed structure. The lowest of those, which alternates across the (1 1 −1) planes, lies within 0.5 meV per Mn of it, which is too close to rank. The energy that is given for the best other order counts the lowest of the doubled cells too.", "The splittings leave out spin–orbit coupling, and are between each band and the same band of the other spin at its k-point. A mean splitting is over a mesh of 251 k-points that is skewed to keep off the planes where symmetry allows no splitting. The largest splitting found in the top 1 eV of the filled states is 0.017 eV, between −0.02 and 0.00 eV from the valence top, at the zone-boundary point k = (0.5, 0.5, −0.5). Bands are paired in order of energy, which understates a splitting where they cross. Here k is in the reciprocal axes of the conventional cell.", "The remaining notes are on the crystal's structure and ground state.", "Its volume ends 7% smaller than in the measured structure from which it began."]}, "run_times": {"this_property": ["r²SCAN+rVV10 single point with band energies (66 atoms, 64 k-points, bands at 125 k-points, spin-polarised): 4.3 min on 16 vCPUs (AMD EPYC).", "r²SCAN+rVV10 single point, 6 runs (spin-polarised): from 74 s to 80 s (both of those: 132 atoms, 20 k-points) on 16 vCPUs (AMD EPYC), summing to 7.7 min.", "Together these used 3.2 vCPU-hours."]}}